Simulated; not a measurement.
{"step": "CH3CH(CH2)NC(CH3)NCH(CH3)CH3* → CH3CH(CH3)NC(CH3)NC(CH2)CH3* + H*", "face": "θ-CuAl₂(001)", "about": "Part of a network of reactions for the thermal atomic layer deposition of CuAl2 on itself. The slab was cut from the crystal at rev-vdW-DF2's lattice (a = 6.044, c = 4.870 Å), and is 7.1 Å thick, with its lowest 55% of atoms held and Al outermost. In rev-vdW-DF2 it had the lowest surface energy of 29 endings of 9 low-index faces that aren't polar, each in its smallest cell, at chemical potentials midway between those of the film's equilibria with its two neighbouring solids. In rev-vdW-DF2's tests of this slab with Cl, CO and an adatom, a finer k-mesh than the energies' moved an energy of adsorption by up to 0.07 eV (5.8%), a wider cell (where the site was the same) by 0.02 eV (1.8%), and more held layers by 0.10 eV (8.0%), where the percentages are of those energies' mean size. The film is taken to be this form of the crystal, though it may grow in another, or be amorphous.", "method": "Plane-wave PAW DFT in our DFT code. rev-vdW-DF2 made the structures and vibrations, from starts that learned potentials proposed, and r²SCAN+rVV10, optB88-vdW and RPBE are single points on those structures. optB88-vdW is close kin to rev-vdW-DF2, so their agreement shows little, and RPBE has no dispersion, so it binds large fragments too weakly. A star marks what is adsorbed. Each fragment is alone in its cell on a clean face, where a film that grows is crowded and rough. Energies are electronic, with no zero-point energy unless they say so. The slab is Al80Cu30, with its lowest 60 atoms held, in a cell of 1.83 nm² by 25 Å, with a dipole correction. Its k-mesh is 2×2 shifted for structures and 3×3 for energies, which are extrapolated from a Gaussian smearing of 0.2 eV. Each energy had a search for lower electronic states. rev-vdW-DF2's also tested for a magnet, and the other methods have spin only where it found one. Wavenumbers are with the slab held still, so by the reduced mass the stretch of a bond to one of its atoms is too low, by up to about half where that atom is much the lighter. Reactants and products are each at their lowest found, and apart, from runs that aren't among those timed here. Atoms count as bonded within 1.22 times the sum of their covalent radii plus 0.1 Å, and hollows of different stacking aren't told apart.", "search": "The learned potential PET-MAD began 18 scans and 40 guesses with the bonds half made, and refined the lowest, which it also tried at 24 other places. Another learned potential climbed from 32 copies of the lowest tops. DFT tried 3 of the lowest paths, and a lower one may exist. Moves between sites and conformers are taken to be faster than the step. One calculator jumped between all these structures, which is the likely cause of any warning on its trajectory's energy.", "known_errors": ["Against 15 barriers of small molecules on Ru, Rh, Ir and NiAl, derived from measurements (three are those of functionals that match molecular beams, one of them RPBE), the mean absolute error was 0.41 eV (46% of the mean size) in rev-vdW-DF2, 0.50 (55%) in r²SCAN+rVV10, 0.35 (39%) in optB88-vdW and 0.16 (18%) in RPBE. On average rev-vdW-DF2 put the 7 from the gas 0.56 eV (77%) too low, the 5 splittings on the surface 0.29 eV (31%) too low and the 3 recombinations 0.28 eV (22%) too high. In rev-vdW-DF2, 29 differences between them of over 0.2 eV (0.87 on average) were 58% off, and 86% had the right sign. So rev-vdW-DF2 missed our pass mark (0.2 eV and 25%, with differences under 50% off and 85% right in sign). RPBE met it. Trends between faces are barely tested. No measured case had a halogen, a precursor or a large ligand, or was on Mo or a silicide.", "A random 162 steps were searched again on PET-MAD alone, about three times as hard and from another seed. In rev-vdW-DF2 its top was over 0.1 eV lower (about 14% of a typical barrier) in 24, and that much higher in 11. Only 10 of the lower ones were converged saddles that lead to the products, and those were at most 0.5 eV lower.", "As a test of the program alone, VASP made r²SCAN+rVV10 single points on the same structures for 1099 steps of smaller fragments without spin. Its barriers differed from our DFT code's by a mean 0.004 eV (0.6% of their mean size), and by at most 0.03."], "outcome": "The top is a saddle that was converged on DFT's forces, with a negative curvature along its mode. DFT relaxations from its two sides gave the structures before and after it. Those could stop at 0.05 eV/Å, so either may be a shelf and no true minimum.", "top_above_the_reactants_eV": {"rev-vdW-DF2": 0.98, "r²SCAN+rVV10": 0.97, "optB88-vdW": 1.01, "RPBE": 1.1, "range": "0.13 eV, 13% of their mean size (0.04 eV without RPBE)"}, "reaction_energy_eV": {"rev-vdW-DF2": 0.32, "r²SCAN+rVV10": 0.32, "optB88-vdW": 0.29, "RPBE": 0.76, "range": "0.47 eV, 111% of their mean size (0.03 eV without RPBE)", "signs": "agree"}, "rates": {"about": "By transition-state theory, at kT/h over the highest in free energy of the top and the two sides, with no tunnelling, diffusion or count of equivalent paths. Where two fragments meet, a constant is per site, and is to be multiplied by both coverages. The adsorbate's atoms vibrate harmonically on a rigid slab, with imaginary modes and those under 50 cm⁻¹ raised to that, which understates the entropy of what is loosely bound.", "°C": [200, 300, 400], "forward": {"rev-vdW-DF2_zero_point_change_to_the_top_eV": -0.18, "rev-vdW-DF2_prefactor_over_the_top_at_300_°C_per_s": "5.9e+12", "log10_rate_constant_per_s": {"rev-vdW-DF2": [4.2, 5.7, 6.9], "r²SCAN+rVV10": [4.3, 5.8, 6.9], "optB88-vdW": [3.8, 5.4, 6.6], "RPBE": [2.8, 4.6, 5.9], "range": [1.5, 1.2, 1.0], "range_without_RPBE": [0.5, 0.4, 0.3]}}, "backward": {"rev-vdW-DF2_zero_point_change_to_the_top_eV": 0.02, "rev-vdW-DF2_prefactor_over_the_top_at_300_°C_per_s": "2.8e+13", "log10_rate_constant_per_s": {"rev-vdW-DF2": [6.2, 7.5, 8.4], "r²SCAN+rVV10": [6.3, 7.5, 8.4], "optB88-vdW": [5.5, 6.9, 7.9], "RPBE": [9.5, 10.2, 10.7], "range": [4.0, 3.3, 2.8], "range_without_RPBE": [0.8, 0.6, 0.5]}}}, "in_rev-vdW-DF2": {"apart": {"CH3CH(CH2)NC(CH3)NCH(CH3)CH3*": "C to 1 Al; N to 1 Al (×2)", "CH3CH(CH3)NC(CH3)NC(CH2)CH3*": "C to 1 Al; N to 1 Al; C to 2 Al; N to 2 Al", "H*": "H to 1 Al"}, "along_the_path": {"before": {"eV_against_the_top_on_the_structures_mesh": -0.55, "parting_C4–H5_Å": 1.13, "bonded": "C to 1 Al; N to 1 Al (×2)"}, "top": {"eV_against_the_top_on_the_structures_mesh": 0.0, "parting_C4–H5_Å": 1.8, "bonded": "C to 1 Al; H to 1 Al; N to 1 Al (×2)"}, "after": {"eV_against_the_top_on_the_structures_mesh": -0.19, "parting_C4–H5_Å": 2.43, "bonded": "C to 1 Al; H to 2 Al; N to 1 Al (×2)"}}, "at_the_top": {"bonds_to_the_slab_Å": {"C1–Al(s)": [2.11], "H5–Al(s)": [1.64], "N10–Al(s)": [2.0], "N16–Al(s)": [1.98]}, "own_bonds_Å": {"C1–C4": 1.46, "C4–C6": 1.51, "C4–N10": 1.39, "N10–C11": 1.37, "C11–C12": 1.51, "C11–N16": 1.33, "N16–C17": 1.5, "C17–C19": 1.53, "C17–C23": 1.53}, "bader_charge_e": -1.96, "bader_charges_e": {"C1": -0.53, "C4": 0.4, "C6": 0.04, "N10": -1.36, "C11": 0.97, "C12": 0.02, "N16": -1.34, "C17": 0.31, "C19": 0.02, "C23": 0.02}, "work_function_eV": {"clean": 4.06, "with_it": 3.33}, "largest_move_of_a_slab_atom_Å": 0.57, "wavenumbers_cm-1": "311i 49 67 80 92 127 142 149 165 181 215 237 256 257 298 314 342 362 398 405 431 486 528 563 592 629 692 720 779 804 874 896 897 930 958 980 990 1007 1010 1067 1112 1117 1152 1236 1279 1292 1312 1344 1347 1354 1356 1369 1400 1417 1423 1424 1434 1438 1448 1452 1457 1484 1566 2833 2916 2931 2936 2947 2965 2983 2999 3008 3013 3014 3020 3030 3037 3088", "structure_Å": "C1 0.00 0.00 2.29; H2 0.97 0.52 2.33; H3 0.02 -0.90 2.92; C4 -1.12 0.87 2.62; H5 -2.26 0.17 1.41; C6 -2.09 0.42 3.69; H7 -1.67 0.53 4.70; H8 -3.04 0.97 3.63; H9 -2.31 -0.65 3.55; N10 -1.13 2.17 2.12; C11 -1.59 3.23 2.87; C12 -1.34 3.19 4.35; H13 -2.22 2.85 4.91; H14 -1.06 4.17 4.73; H15 -0.51 2.50 4.57; N16 -2.12 4.29 2.26; C17 -2.42 5.56 2.99; H18 -2.87 6.19 2.19; C19 -3.50 5.44 4.06; H20 -4.35 4.86 3.67; H21 -3.15 4.98 4.99; H22 -3.87 6.45 4.30; C23 -1.18 6.35 3.43; H24 -1.48 7.38 3.65; H25 -0.43 6.38 2.62; H26 -0.69 5.95 4.33; Al(s) 0.06 -0.64 0.29; Al(s) -2.87 0.20 -0.11; Al(s) -0.59 2.48 0.23; Al(s) -2.66 4.53 0.37"}}, "notes": ["Whatever has over nine atoms other than H is in a wider cell than the rest. Each energy is taken against its own cell's clean slab."], "run_times": ["a search for a fragment's poses with the learned potential PET-MAD (136 atoms): 1,192 s on 16 vCPUs (Intel Xeon).", "a search for a step's saddles with the learned potential PET-MAD (136 atoms): 1,563 s on 16 vCPUs (AMD EPYC).", "rev-vdW-DF2 search for a saddle and its ends in our DFT code, with the learned potential PET-MAD choosing the steps (136 atoms): 968 s on 16 vCPUs (AMD EPYC).", "rev-vdW-DF2 relaxation of a slab in our DFT code (110 atoms): 31 s on 16 vCPUs (AMD EPYC).", "rev-vdW-DF2 single point on a slab in our DFT code, with a search for lower electronic states, 3 runs (110 to 136 atoms): 31 to 326 s each on 16 vCPUs (AMD EPYC).", "r²SCAN+rVV10 single point on a slab in our DFT code, with a search for lower electronic states, 2 runs (110 to 136 atoms): 165 to 438 s each on 16 vCPUs (AMD EPYC).", "optB88-vdW single point on a slab in our DFT code, with a search for lower electronic states, 2 runs (110 to 136 atoms): 66 to 82 s each on 16 vCPUs (AMD EPYC).", "RPBE single point on a slab in our DFT code, with a search for lower electronic states, 2 runs (110 to 136 atoms): 41 to 102 s each on 16 vCPUs (AMD EPYC, Intel Xeon).", "searches for saddles and their ends with a learned potential, and not DFT (136 atoms): 22 s on one shared H100.", "rev-vdW-DF2 force constants of an adsorbate by finite differences in our DFT code, 5 runs (136 atoms): 629 to 2,894 s each on 16 vCPUs (AMD EPYC, Intel Xeon)."]}